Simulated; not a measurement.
{"formula": "Cs2NaPO4", "space_group": "P2_1/m", "property": "spin–orbit splittings at the band edges", "method": {"name": "r²SCAN with spin–orbit coupling", "program": "dft", "known_error": "In our tests on 11 semiconductors with no atom heavier than tellurium, r²SCAN's split-off energies were typically 5% under the measured ones (in Carrier and Wei, arXiv:cond-mat/0403409), while its gaps are usually too narrow, and its spin splittings have had only one test against measurement (Sakano et al., arXiv:1205.3005)."}, "notes": ["The bands, and so the gap, were made self-consistent with spin–orbit coupling, with no atom moved.", "The crystal has an inversion, which with time reversal keeps every level twofold, so no band's spins are split.", "The remaining notes are on the crystal's structure and ground state.", "The gap in r²SCAN is typically 20 to 30% too narrow, by our tests."], "structure": {"cell": {"a": 5.916, "b": 6.018, "c": 8.132, "beta": 92.2}, "sites": [["Cs", "2e", 0.1586, 0.25, 0.19], ["Cs", "2e", 0.7021, 0.25, 0.4949], ["Na", "2e", 0.6396, 0.25, 0.9774], ["P", "2e", 0.2108, 0.25, 0.767], ["O", "2e", 0.2021, 0.25, 0.5769], ["O", "2e", 0.9666, 0.25, 0.8305], ["O", "4f", 0.3399, 0.0412, 0.8335]], "relaxed_in": "r²SCAN", "starting_structure": "a guess, made by putting other elements into another crystal's structure, and relaxing or resizing it with learned potentials"}, "values": {"r²SCAN_gap_without_the_coupling_eV": 5.31, "r²SCAN_gap_with_the_coupling_eV": 5.32, "valence_top_at": "Γ", "conduction_bottom_at": "Γ", "valence_spin_splitting_meV": 0, "valence_spin_splitting_coefficient_α_eV_Å": 0, "conduction_spin_splitting_meV": 0, "conduction_spin_splitting_coefficient_α_eV_Å": 0}, "ground_state": {"method": "r²SCAN", "program": "dft", "energy_above_hull_meV_per_atom": 0, "magnetic_order": "none"}, "notes_on_the_results": {"notes": ["Without the coupling, neither edge is a threefold level that lies clear of the other bands, so no split-off energy is given."]}, "run_times": {"this_property": ["r²SCAN+SOC single point with band energies (16 atoms, 36 k-points, with a search for the band edges over many further k-points): 9 s on 16 vCPUs (AMD EPYC)."]}}